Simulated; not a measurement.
{"property": "capture of carriers at a defect's level", "host": "diamond", "formula": "C", "space_group": "Fd-3m", "defect": "O on a site of C next to Sn on a site of C", "symbol": "O_C–Sn_C", "level": "(0/-1)", "method": "Every value is calculated by DFT, and not measured, in our plane-wave PAW DFT code. Each is under its method's name: the screened hybrid HSE06; DD-r²SCAN, which is r²SCAN with a share of 1/ε∞ = 0.173 of unscreened exact exchange; the middle-range hybrid HISS; or plain r²SCAN, whose gap is too narrow. The cell has 216 sites, on r²SCAN's lattice, with a shifted 2×2×2 k-mesh and smooth cutoffs centred on 510 eV (HSE06 and HISS) and 540 eV (DD-r²SCAN and r²SCAN). Each charge's start came from a search of many sites, shapes and spins in r²SCAN and HSE06, on an earlier build, or from further HSE06 relaxations that bettered it. HSE06 relaxed those starts. To find two states that a downhill path joins, one charge's structure is then given the other charge and relaxed. Each method relaxed both states at those spins, and followed each along the line through the minima, with closed shells kept unpolarised. Lower electronic states were searched for at both minima's structures, and not at the other points. The points take a looser SCF tolerance than the default, which moved a test's energy by under 0.2 meV. Where the carrier leaves its orbital on the defect, the difference of the two curves is extended as a straight line. Levels have Kumagai and Oba's correction (Phys. Rev. B 89, 195205), and count from that method's own band edges. Cross-sections follow Alkauskas, Yan and Van de Walle (Phys. Rev. B 90, 075202), on each method's anharmonic curves. All take HSE06's electron–phonon coupling with the bands within 26 meV of the edge, uncorrected for the cell's charge, and a point charge's Sommerfeld factor at HSE06's harmonic mean mass. That analysis is by our own code. There is no spin–orbit coupling, dispersion term, vibrational entropy or narrowing of the gap by vibrations.", "lab_check": {"result": "This kind missed most of the marks that were set before it was compared with measurements. Only its levels passed. The figures are HSE06's, mostly for Si, Ge and GaN, and no gate oxide or silicon nitride was checked.", "levels": "Passed in HSE06 and DD-r²SCAN, and missed in the other two. 55 of 57 were found, and missed by 0.13 eV on average (10% of the gap), and by up to 0.67. DD-r²SCAN's missed by 0.13, HISS's by 0.18 and r²SCAN's by 0.28. Differences within a host missed by 0.14 eV, which is 90% of their mean size, though those over 0.2 eV had the right sign in 93% of pairs. The only three in oxides (Ga₂O₃ and ZnO) were all about 0.4 eV too shallow (34 to 71% of their depth). HSE06's gaps of GaN and AlN are 8% too narrow, and the other hybrids' 5 to 16% too wide. Oxides' gaps may be further off.", "relaxation_energies": "Missed. 20 were too large by 0.17 eV on average (53% of the measured mean), as an offset and not a factor, and the other hybrids' were larger still. In GaN about 0.07 eV of that comes from how the measured ones are defined. Changes within a host were good to 28%, and those over 0.1 eV had the right sign in 96% of pairs. Ten phonon energies were 37% too low, largely as they leave out the ions beyond the cell.", "light": "Missed. All 16 energies were too low, by 0.45 eV on average (17%; DD-r²SCAN's missed by 12% and HISS's by 11%) and by up to 1.3 in ZnO, though changes over 0.2 eV within a host all had the right sign. Ten widths in GaN were within 11% on average, but their order was unreliable.", "cross_sections": "Missed badly. 30 of 44 got a value. The 16 that release under three times their relaxation energy were off by a median factor of 10, and by up to 10⁵. The other 14 were off by a median factor of about 6,000, and by up to 10¹⁰ or more, nearly all too low, as were all 7 at attractive centres.", "barriers": "Missed. The cross-sections' own had a value for only 11, which missed by 0.02 eV on average, or as much as their size. Of the 16 classical barriers on the curves, 8 were under 0.1 eV, and the rest were 0.12 to 2.3 eV. So a high barrier or a small cross-section here doesn't show that the real capture is slow."}, "known_error": "A random sample, of 69 levels of 25 defects, was repeated in HSE06 in a cell about twice as large, at one k-point. In gaps over 2 eV the levels moved by 0.3% of the gap on average, the relaxation energies by 1.5% of their mean and the barriers by 5% of theirs. In narrower gaps those were 1.3%, 7% and 27%, the last mostly in a few cases. Cross-sections typically moved under twofold, but at worst by over 10⁵ (in Ge). By the later, fuller set of those repeats, about one in nine distances between the minima, and one in seven Huang–Rhys factors, moved by 10% or more. Searching 26 crossings in all coordinates changed their barriers by about 20% of their mean, and lowered 5 by over 0.1 eV. In a small cell, VASP's HSE06 repeated 172 sums of the two relaxation energies to 0.3% of their mean in the wider gaps, and to 0.5% in the narrower. In one more it ended in another electronic state, and was 55% higher. A barrier that rests on an extended curve is rough. Searching 61 defects again, with three times the random moves, found a lower state at 7 of their 183 stable charges (4%).", "definitions": "Q is the mass-weighted distance along the straight line from the higher charge's minimum (x = 0) to the lower's (x = 1). A charge's relaxation energy is its energy at the other's structure above its own minimum. Its phonon energy is from the cell's curvature along Q about that minimum, and its Huang–Rhys factor counts the phonons in its relaxation. A barrier on the curves is the least classical energy at which the two states meet, with the carrier at its band's edge. Tunnelling or a crossing off the line can make a real activation energy far lower, and a repulsive centre's field adds to it. Marcus's is (released − λ)²/4λ, for the mean relaxation energy λ, where the two are within twofold. A capture is inverted if it releases more than the final charge's relaxation energy. Light's energies are vertical ones, between the level and that band's edge. They're given where they lie in the gap and both charges keep the carrier on the defect, and don't show that it glows. A width is at half height, for a Gaussian. It takes one vibration along the line for all those in the cell, and so is narrower than they would give wherever soft and stiff ones both take part. A cross-section is for direct capture by many phonons alone, into one final structure, and is the coefficient over √(3kT/m), with the density-of-states mass. It leaves out capture through excited or hydrogen-like states, other vibrations, Auger capture and light, so a real one can be far larger. The carrier is taken to be in its band, though many oxides trap holes by themselves. A host's atom between the sites, with an empty site beside it, has sometimes just swung aside by about 1 Å, with its bonds whole. A small v is a vacancy.", "notes_with_values_in_HSE06_unless_they_name_another_method": ["Some of these results are doubtful; see the notes after them."], "band_gap_eV": {"HSE06": 5.3, "DD-r²SCAN": 5.59, "HISS": 6.02, "r²SCAN": 4.36}, "level_above_valence_band_eV": {"HSE06": 1.75, "DD-r²SCAN": 1.8, "HISS": 1.81, "r²SCAN": 1.5}, "distance_between_the_minima_u½Å": {"HSE06": 0.22, "DD-r²SCAN": 0.2, "HISS": 0.21, "r²SCAN": 0.14}, "longest_move_of_an_atom_Å": {"HSE06": 0.01, "DD-r²SCAN": 0.01, "HISS": 0.01, "r²SCAN": 0.01}, "states": [{"charge": 0, "net_spin_μB": 0, "structure_in_HSE06": "One O lies 0.80 Å from a 4-fold site of C, with 2 C at 1.29 to 1.31 Å and 1 Sn at 2.31 Å. One Sn lies 0.56 Å from a 4-fold site of C, with 6 C at 1.99 to 2.21 Å and 1 O at 2.31 Å. Those two atoms are 2.31 Å apart. Of the host's other atoms, these have drawn apart: C–C from 1.54 to 2.28 Å.", "relaxation_energy_eV": {"HSE06": 0.04, "DD-r²SCAN": 0.04, "HISS": 0.05, "r²SCAN": 0.02}, "phonon_energy_meV": {"HSE06": 85, "DD-r²SCAN": 97, "HISS": 94, "r²SCAN": 93}, "Huang_Rhys_factor": {"HSE06": 0.51, "DD-r²SCAN": 0.46, "HISS": 0.49, "r²SCAN": 0.23}}, {"charge": -1, "net_spin_μB": 1, "structure_in_HSE06": "One O lies 0.79 Å from a 4-fold site of C, with 2 C at 1.29 to 1.31 Å and 1 Sn at 2.31 Å. One Sn lies 0.57 Å from a 4-fold site of C, with 6 C at 2.00 to 2.19 Å and 1 O at 2.31 Å. Those two atoms are 2.31 Å apart. Of the host's other atoms, these have drawn apart: C–C from 1.54 to 2.28 Å.", "relaxation_energy_eV": {"HSE06": 0.04, "DD-r²SCAN": 0.05, "HISS": 0.05, "r²SCAN": 0.02}, "phonon_energy_meV": {"HSE06": 86, "DD-r²SCAN": 98, "HISS": 95, "r²SCAN": 93}, "Huang_Rhys_factor": {"HSE06": 0.52, "DD-r²SCAN": 0.46, "HISS": 0.49, "r²SCAN": 0.23}}], "electron_capture": {"reaction": "O_C–Sn_C(0) + e⁻ → O_C–Sn_C(-1)", "centre": "neutral", "energy_released_eV": {"HSE06": 3.55, "DD-r²SCAN": 3.79, "HISS": 4.21, "r²SCAN": 2.85}, "barrier_on_the_curves_eV": {"HSE06": "over 2.5", "DD-r²SCAN": "over 2.5", "HISS": "over 2.5", "r²SCAN": "over 2.5"}, "Marcus's_barrier_eV": {"HSE06": "over 2.5", "DD-r²SCAN": "over 2.5", "HISS": "over 2.5", "r²SCAN": "over 2.5"}, "emitted_light_eV": {"HSE06": 3.5, "DD-r²SCAN": 3.74, "HISS": 4.16, "r²SCAN": 2.83}, "its_width_at_0_K_eV": {"HSE06": 0.15, "DD-r²SCAN": 0.16, "HISS": 0.16, "r²SCAN": 0.11}, "absorbed_light_that_frees_the_carrier_eV": {"HSE06": 3.59, "DD-r²SCAN": 3.83, "HISS": 4.25, "r²SCAN": 2.88}, "doubts_on_the_cross_section": "In HSE06 the capture releases over three times its relaxation energy, where one vibration gives far too little, and other routes usually take over.", "direct_multiphonon_cross_section_at_300_K_cm²": {"HSE06": "under 1e-24", "DD-r²SCAN": "under 1e-24", "HISS": "under 1e-24", "r²SCAN": "under 1e-24"}, "in_HSE06": {"coupling_eV_per_u½Å": 0.013, "coupling_taken_at": "O_C–Sn_C(-1)", "Sommerfeld_factor_at_300_K": 1.0}}, "hole_capture": {"reaction": "O_C–Sn_C(-1) + h⁺ → O_C–Sn_C(0)", "centre": "attractive", "energy_released_eV": {"HSE06": 1.75, "DD-r²SCAN": 1.8, "HISS": 1.81, "r²SCAN": 1.5}, "barrier_rests_on_an_extended_curve_in": "HSE06, DD-r²SCAN and HISS", "barrier_on_the_curves_eV": {"HSE06": "over 2.5", "DD-r²SCAN": "over 2.5", "HISS": "over 1.4", "r²SCAN": "over 2.5"}, "Marcus's_barrier_eV": {"HSE06": "over 2.5", "DD-r²SCAN": "over 2.5", "HISS": "over 2.5", "r²SCAN": "over 2.5"}, "emitted_light_eV": {"HSE06": 1.71, "DD-r²SCAN": 1.76, "HISS": 1.77, "r²SCAN": 1.48}, "its_width_at_0_K_eV": {"HSE06": 0.14, "DD-r²SCAN": 0.16, "HISS": 0.15, "r²SCAN": 0.11}, "absorbed_light_that_frees_the_carrier_eV": {"HSE06": 1.8, "DD-r²SCAN": 1.84, "HISS": 1.86, "r²SCAN": 1.53}, "doubts_on_the_cross_section": "In HSE06 the capture releases over three times its relaxation energy, where one vibration gives far too little, and other routes usually take over. An attractive centre often captures much faster through its hydrogen-like states.", "direct_multiphonon_cross_section_at_300_K_cm²": {"HSE06": "under 1e-24", "DD-r²SCAN": "under 1e-24", "r²SCAN": "under 1e-24"}, "in_HSE06": {"coupling_eV_per_u½Å": 0.04, "coupling_taken_at": "O_C–Sn_C(0)", "Sommerfeld_factor_at_300_K": 16.0}}, "agreement_between_methods": {"the_level_lies": {"in the gap's lower half": "HSE06, DD-r²SCAN, HISS and r²SCAN"}, "the_lower_barrier_on_the_curves_is": {"neither, within 0.05 eV or both too high": "HSE06, DD-r²SCAN and r²SCAN"}, "the_electron's_capture_is": {"inverted": "HSE06, DD-r²SCAN, HISS and r²SCAN"}, "the_hole's_capture_is": {"inverted": "HSE06, DD-r²SCAN, HISS and r²SCAN"}, "range_of_λ_among_the_hybrids_as_percent_of_its_mean": 4}, "atoms_in_HSE06": {"orbital_that_takes_the_carrier": "By Löwdin's projections at x = 0.5 and one k-point, which can make like atoms differ, it has 22% on C6 (mostly p), 22% on C7 (mostly p), 12% on C5 (mostly p) and 12% on C4 (mostly p), and 8% on the half of the atoms that is furthest from the defect.", "bonds_and_near_distances_that_change_most_Å_from_0_to_-1": ["C7–Sn1 2.206 → 2.191", "C6–Sn1 2.206 → 2.191", "C9–C13 1.544 → 1.532", "C10–C14 1.544 → 1.532", "C15–C11 1.529 → 1.520", "C12–C8 1.522 → 1.513"], "columns": "atom | place at x = 0, in Å from the defect's middle | move to x = 1, in Å | moments at x = 0 and 1, in μB", "nearest_atoms": ["O1 | 0.80 -0.21 0.80 | 0.01 0.01 0.01 | 0.00 0.02", "Sn1 | -0.80 0.21 -0.80 | 0.01 -0.01 0.01 | 0.00 0.05", "C1 | 0.52 1.01 0.52 | 0.01 0.01 0.01 | 0.00 -0.01", "C2 | 1.70 -0.55 1.70 | 0.00 0.00 0.00 | 0.00 0.00", "C3 | -2.12 -0.48 -2.12 | 0.00 0.00 0.00 | 0.00 -0.01", "C4 | -0.09 1.60 -2.13 | 0.00 -0.01 0.00 | 0.00 0.09", "C5 | -2.13 1.60 -0.09 | 0.00 -0.01 0.00 | 0.00 0.09", "C6 | 0.73 -1.31 -1.23 | 0.00 0.01 -0.01 | 0.00 0.22", "C7 | -1.23 -1.32 0.73 | -0.01 0.01 0.00 | 0.00 0.22", "C8 | -2.94 0.58 0.70 | -0.01 0.01 0.01 | 0.00 0.01", "C9 | 1.57 -0.32 -2.03 | 0.01 -0.01 -0.01 | 0.00 0.02", "C10 | -2.03 -0.32 1.57 | -0.01 -0.01 0.01 | 0.00 0.02", "C11 | -0.23 -2.15 -2.04 | 0.01 0.00 -0.01 | 0.00 0.01", "C12 | -3.82 1.46 1.58 | 0.00 0.00 0.00 | 0.00 0.01", "C13 | 2.46 -1.22 -2.91 | 0.00 0.01 -0.01 | 0.00 0.01", "C14 | -2.91 -1.22 2.46 | -0.01 0.01 0.00 | 0.00 0.01", "C15 | 0.67 -3.03 -2.92 | 0.00 0.00 0.00 | 0.00 0.01"]}, "curves_in_HSE06": {"columns": "x | Q in u½Å | the cell's energy in eV above its own minimum, of O_C–Sn_C(0) | of O_C–Sn_C(-1). Brackets mark a point that the curve leaves out, as one charge's electrons are changing their state there or before it, and a dash one that wasn't obtained.", "points": ["-7.82 | -1.75 | 2.594 | 3.335", "-5.70 | -1.28 | 1.396 | 1.950", "-3.71 | -0.83 | 0.597 | 0.974", "-1.79 | -0.40 | 0.139 | 0.344", "0.00 | 0.00 | 0.000 | 0.045", "0.50 | 0.11 | 0.011 | 0.011", "1.00 | 0.22 | 0.044 | 0.000", "2.77 | 0.62 | 0.331 | 0.142", "4.63 | 1.04 | (0.861) | 0.603", "6.56 | 1.47 | – | 1.218", "9.42 | 2.11 | – | 2.820"]}, "host_crystal": {"primitive_cell_Å": ["0.0000 1.7799 -1.7799", "-1.7799 -1.7799 0.0000", "0.0000 1.7799 1.7799"], "supercell_matrix": [[-3, 0, 3], [-3, 0, -3], [-3, -6, -3]], "nearest_image_Å": 10.7, "means_over_directions_in_r²SCAN": {"optical_permittivity": 5.78, "static_permittivity": 5.78}, "masses_of_one_band_and_valley_in_HSE06": {"electron": {"density_of_states": 0.48, "harmonic_mean": 0.37}, "hole": {"density_of_states": 0.61, "harmonic_mean": 0.33}}}, "notes_on_the_results": {"notes_with_values_in_HSE06_unless_they_name_another_method": ["This O_C–Sn_C(0) lies 0.91 eV above the lowest that was found at that charge, and so is metastable. The level between the two charges' lowest states is at 2.66 eV from the valence band's edge.", "At its own structure O_C–Sn_C(0) has a lower electronic state than the one whose values are given: by 0.35 eV in HSE06 (net spin 2 μB), 0.44 eV in DD-r²SCAN (net spin 2 μB), 0.55 eV in HISS (net spin 2 μB) and 0.27 eV in r²SCAN (net spin 2 μB).", "At the other charge's structure O_C–Sn_C(0) has a lower electronic state than the one whose values are given: by 0.45 eV in HSE06 (net spin 2 μB), 0.53 eV in DD-r²SCAN (net spin 2 μB), 0.65 eV in HISS (net spin 2 μB) and 0.28 eV in r²SCAN (net spin 2 μB).", "At the charge 0 the O has left its site for the middle of a C–C bond, and the other guest has moved towards the emptied site, so the pair's name fits poorly.", "At the charge -1 the O has left its site for the middle of a C–C bond, and the other guest has moved towards the emptied site, so the pair's name fits poorly."]}, "run_times": ["HSE06 relaxation and search for lower electronic states in our DFT code, 4 runs (216 atoms): 29 to 121 s each on one H100.", "HSE06 in our DFT code: both charges' relaxations, the points of both curves, and the searches for lower electronic states (216 atoms): 420 s on one H100.", "HSE06 relaxation of the perfect supercell, and band edges in the primitive cell, in our DFT code (216 atoms): 13 s on one H100.", "HSE06 electron–phonon couplings with the band edges in our DFT code (216 atoms): 172 s on one H100.", "DD-r²SCAN in our DFT code: both charges' relaxations, the points of both curves, and the searches for lower electronic states (216 atoms): 467 s on one H100.", "DD-r²SCAN relaxation of the perfect supercell, and band edges in the primitive cell, in our DFT code (216 atoms): 15 s on one H100.", "HISS in our DFT code: both charges' relaxations, the points of both curves, and the searches for lower electronic states (216 atoms): 445 s on one H100.", "HISS relaxation of the perfect supercell, and band edges in the primitive cell, in our DFT code (216 atoms): 24 s on one H100.", "r²SCAN in our DFT code: both charges' relaxations, the points of both curves, and the searches for lower electronic states (216 atoms): 2,183 s on 32 vCPUs (AMD EPYC 9755).", "r²SCAN relaxation of the perfect supercell, and band edges in the primitive cell, in our DFT code (216 atoms): 38 s on 32 vCPUs (Intel Xeon)."]}